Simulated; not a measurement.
{"material": "amorphous SiO₂/largely crystalline HfO₂ with an oxide layer of 75% W and 25% Yb", "family": "dipole layers between amorphous silica and largely crystalline hafnia", "design": {"dopant": "W", "codopant": "Yb", "share": 25}, "added_cations_1e14_per_cm2": {"W": 5.44, "Yb": 1.81}, "method": "Learned potentials made this structure. NEP89 quenched the two films, and PET-MAD relaxed them, and then, with every mass set to 25 u, melted the middle of the stack at 5000 K, held it at 3200 K for 4.5 ps, cooled it to 1400 K in 9 ps and then to 100 K, and relaxed it. r²SCAN in VASP at 420 eV (PAW, Γ point, dipole correction) then relaxed it for up to 12 steps, towards 0.12 eV/Å. Atoms tagged 0 stayed where the potentials put them, and those tagged 2 moved as one body. A threshold shift is the vacuum step of a blank, which is the same stack with a layer of HfO₂, less this stack's. The learned potential is poor for open 4f shells, so it melted Lu in place of Yb, and only the DFT relaxation tells the two apart. There Yb is trivalent, with its 4f electrons held in the core, so their levels are left out of the gap. Our DFT code has no PAW file of Eu, Gd or Yb with 4f in the core, so VASP calculated these cells. The undoped ones are our DFT code's.", "check_against_measurements": "This method missed its check: for six elements, differences between mean shifts were 0.32 V off, where 0.25 was allowed and predicting no change gives 0.44. That supports a large change's direction, and not its size. The other quantities are unchecked. No measured shift was compared for W. No measured shift was compared for Yb.", "limits": "There is no silicon channel, gate metal or fixed charge, and the layer was put at the interface by hand. The potentials have no explicit long-range electrostatics. PET-MAD's energies favour large dipoles more than r²SCAN's do, so it probably exaggerates differences between layers. The slab's free faces can set its gap. The melt's height is fixed by an assumed volume for each oxide, which the added thickness mostly repeats.", "note": "This is one small glass. Its step scatters from glass to glass by 0.6 to 1.2 V, depending on the layer, so only the mean of many is a prediction. A state's shares are of its weight inside VASP's PAW spheres, and another division would give other shares.", "zero_of_the_shifts": "The blank only adds HfO₂ to HfO₂, which should shift nothing, yet its vacuum step lies 0.26 ± 0.05 V from that of the stack with no layer, for an unknown cause. So the zero of these shifts is unsure by about that much, and those from the blank were mostly more negative than the measured ones. This layer's mean shift is negative from the blank and positive from the stack with no layer, so the calculation doesn't show which way it moves a threshold.", "threshold_shift_of_all_cells_V": {"mean": -0.183, "standard_error": 0.09, "cells": 126, "mean_from_the_stack_with_no_layer": 0.083}, "r2SCAN": {"vacuum_step_hafnia_less_silica_eV": -1.634, "slab_gap_eV": 3.29, "highest_filled_state_shares": {"O": 0.94, "Si": 0.01, "Hf": 0.01, "W": 0.01, "Yb": 0.03}, "lowest_empty_state_shares": {"O": 0.24, "Si": 0.0, "Hf": 0.05, "W": 0.68, "Yb": 0.03}, "threshold_shift_V": 0.358, "largest_force_left_eV_per_angstrom": 0.26, "dopants": {"W": {"effective_coordination_number": 4.15, "oxygen_bond_angstrom": 1.813, "share_of_its_oxygens_on_Si": 0.24, "share_of_its_oxygens_on_Hf": 0.48}, "Yb": {"effective_coordination_number": 4.2, "oxygen_bond_angstrom": 2.124, "share_of_its_oxygens_on_Si": 0.33, "share_of_its_oxygens_on_Hf": 0.33}}, "Si_O_Si_bridges": 43, "oxygens_on_one_Si": 10, "O_O_bonds": 0}, "structure_from_the_learned_potentials": {"cell_angstrom": [10.5, 10.5, 30.0], "elements": "O O O O O O Si O Si Si Si O O O O O Si Si Si O O O O O O Si Si Si O O O Si O O O O Si O O O O Si O O O O Si Si O O Si Si O O Si O O O O O Si Si Si Si O O O Si O O O Si O O Hf O O Hf Hf Hf O O O Hf O O O O Hf O O O Hf O O Hf O O O O Hf O Hf O O Hf O O O O O O Hf Hf Hf O Hf Hf O O O Hf Hf O Hf O O O Hf O Hf O O O O O O O O Hf Hf O O Hf O W O O O W O O O O O O O O O O O O O W O Yb Yb O W W O O W", "tags": "01000110010010111010110110011101111010000110111101110000110000011010101022221112112112212212212122211122122221112211111112221112121121212122221111111111111111111111111111111", "positions_angstrom": [[2.609, 7.785, 8.051], [3.596, 7.546, 12.734], [5.663, 5.964, 8.268], [4.306, 8.141, 6.102], [8.296, 1.01, 5.939], [3.539, 9.583, 11.039], [0.628, 0.002, 11.987], [8.242, 5.737, 7.263], [5.286, 4.387, 8.201], [8.607, 5.473, 10.264], [10.488, 8.053, 6.216], [6.395, 3.799, 7.192], [1.805, 0.977, 11.377], [2.153, 3.563, 5.482], [5.459, 3.728, 9.667], [1.273, 9.879, 9.112], [9.595, 0.799, 14.562], [8.825, 5.439, 5.776], [1.292, 8.255, 8.841], [3.838, 4.085, 7.539], [3.915, 1.126, 9.383], [1.232, 9.003, 12.169], [0.274, 1.742, 5.772], [7.4, 4.888, 11.101], [6.117, 0.361, 10.468], [6.728, 1.001, 6.269], [0.624, 3.317, 6.017], [1.569, 5.482, 13.828], [7.944, 6.747, 9.476], [8.651, 7.846, 15.615], [6.477, 1.127, 7.897], [5.391, 0.473, 8.969], [0.239, 0.502, 13.461], [6.6, 2.584, 11.788], [5.01, 4.727, 12.103], [6.797, 8.0, 7.287], [0.255, 3.681, 9.126], [1.538, 8.068, 5.698], [9.853, 0.628, 7.967], [2.889, 5.972, 6.027], [6.051, 10.086, 5.845], [0.889, 5.963, 10.876], [0.507, 2.148, 9.571], [4.785, 4.361, 5.123], [4.202, 1.485, 11.922], [1.232, 4.711, 9.899], [3.288, 0.681, 10.825], [0.148, 0.578, 9.362], [9.567, 6.902, 5.478], [9.243, 4.234, 9.392], [5.818, 1.203, 11.856], [2.852, 8.842, 12.329], [9.976, 4.324, 5.447], [4.895, 9.647, 8.167], [7.15, 6.618, 8.08], [6.222, 2.207, 5.286], [4.24, 10.438, 15.982], [1.296, 7.358, 10.169], [7.487, 4.775, 5.013], [0.604, 3.731, 7.571], [3.409, 4.463, 6.005], [5.507, 8.925, 6.849], [6.265, 3.812, 5.572], [6.058, 4.018, 11.176], [2.989, 5.153, 14.429], [0.049, 7.833, 7.868], [8.395, 10.236, 14.036], [2.859, 7.511, 6.467], [8.089, 4.955, 13.698], [9.984, 9.557, 5.867], [9.988, 0.104, 10.805], [9.77, 0.587, 6.36], [8.931, 3.647, 22.973], [1.938, 8.898, 22.979], [7.181, 10.311, 23.458], [3.681, 1.252, 24.987], [7.104, 2.434, 20.889], [0.011, 7.097, 16.153], [1.702, 3.25, 20.931], [5.433, 2.399, 24.561], [0.181, 9.627, 21.332], [4.051, 8.069, 19.07], [3.686, 8.943, 24.938], [8.822, 9.077, 20.684], [5.865, 0.54, 13.404], [1.934, 6.176, 23.17], [7.184, 6.502, 24.982], [9.452, 10.205, 18.919], [7.183, 5.061, 23.456], [1.934, 3.648, 22.975], [5.411, 5.824, 20.0], [5.436, 3.645, 22.974], [3.682, 10.311, 23.461], [6.627, 4.778, 17.949], [8.933, 8.896, 22.976], [5.542, 3.955, 20.871], [0.184, 6.502, 24.984], [5.432, 0.924, 23.172], [7.183, 1.253, 24.982], [0.842, 6.27, 17.661], [7.439, 6.202, 19.55], [7.377, 1.608, 18.207], [8.932, 2.399, 24.558], [3.684, 3.694, 24.932], [1.518, 7.132, 20.204], [1.935, 7.647, 24.562], [1.933, 0.926, 23.171], [0.182, 1.254, 24.985], [3.685, 6.5, 24.983], [6.333, 9.444, 19.214], [7.236, 10.296, 21.298], [3.614, 4.612, 21.312], [0.183, 10.312, 23.46], [3.683, 5.061, 23.456], [8.925, 3.406, 20.92], [4.577, 0.486, 18.514], [5.023, 9.216, 17.675], [3.324, 6.106, 19.819], [3.671, 7.386, 21.412], [0.648, 8.95, 16.73], [1.378, 1.407, 17.584], [5.434, 7.648, 24.558], [1.933, 2.398, 24.56], [0.182, 8.944, 24.936], [5.282, 8.451, 20.899], [3.86, 9.991, 21.281], [6.501, 7.214, 17.885], [8.933, 0.923, 23.17], [2.109, 8.946, 20.833], [5.431, 8.896, 22.973], [0.172, 5.839, 19.434], [0.069, 4.83, 21.356], [5.434, 6.173, 23.168], [7.308, 4.93, 21.313], [7.181, 8.944, 24.932], [5.313, 2.882, 19.172], [7.183, 3.695, 24.934], [8.916, 4.69, 19.302], [0.18, 3.695, 24.931], [0.183, 5.063, 23.457], [8.934, 7.648, 24.561], [8.934, 6.175, 23.17], [7.187, 7.659, 20.965], [6.245, 0.926, 19.73], [4.455, 7.629, 16.321], [4.166, 0.625, 14.353], [1.855, 4.571, 19.418], [3.331, 2.09, 14.555], [9.119, 2.296, 14.216], [6.612, 3.041, 17.348], [9.414, 5.291, 16.084], [0.953, 6.824, 14.519], [9.844, 0.552, 16.121], [9.212, 7.353, 19.549], [9.797, 6.038, 11.187], [2.949, 2.038, 20.171], [5.1, 2.611, 16.584], [3.049, 9.961, 13.575], [6.363, 7.96, 13.962], [1.667, 5.712, 12.232], [6.633, 9.613, 16.317], [1.593, 9.788, 19.032], [3.901, 5.341, 17.858], [0.389, 10.4, 17.795], [0.359, 4.346, 14.043], [3.359, 2.137, 18.162], [4.68, 6.029, 13.607], [10.478, 2.256, 20.683], [5.242, 6.156, 16.985], [7.454, 8.931, 14.913], [7.78, 3.276, 16.038], [5.716, 5.371, 15.489], [9.138, 4.121, 14.73]]}, "structure_after_r2SCAN": {"cell_angstrom": [10.5, 10.5, 30.0], "elements": "O O O O O O Si O Si Si Si O O O O O Si Si Si O O O O O O Si Si Si O O O Si O O O O Si O O O O Si O O O O Si Si O O Si Si O O Si O O O O O Si Si Si Si O O O Si O O O Si O O Hf O O Hf Hf Hf O O O Hf O O O O Hf O O O Hf O O Hf O O O O Hf O Hf O O Hf O O O O O O Hf Hf Hf O Hf Hf O O O Hf Hf O Hf O O O Hf O Hf O O O O O O O O Hf Hf O O Hf O W O O O W O O O O O O O O O O O O O W O Yb Yb O W W O O W", "tags": "01000110010010111010110110011101111010000110111101110000110000011010101022221112112112212212212122211122122221112211111112221112121121212122221111111111111111111111111111111", "positions_angstrom": [[2.609, 7.785, 8.051], [3.668, 7.571, 12.782], [5.663, 5.964, 8.268], [4.306, 8.141, 6.102], [8.296, 1.01, 5.939], [3.58, 9.574, 11.06], [0.702, 0.072, 11.997], [8.242, 5.737, 7.263], [5.286, 4.387, 8.201], [8.63, 5.501, 10.265], [10.488, 8.053, 6.216], [6.395, 3.799, 7.192], [1.886, 1.011, 11.349], [2.153, 3.563, 5.482], [5.45, 3.768, 9.686], [1.281, 9.882, 9.094], [9.746, 1.023, 14.563], [8.825, 5.439, 5.776], [1.294, 8.256, 8.844], [3.838, 4.085, 7.539], [3.985, 1.138, 9.403], [1.294, 9.07, 12.221], [0.274, 1.742, 5.772], [7.42, 4.924, 11.102], [6.192, 0.3, 10.442], [6.728, 1.001, 6.269], [0.624, 3.317, 6.017], [1.738, 5.616, 13.86], [7.957, 6.768, 9.47], [8.866, 8.102, 15.621], [6.477, 1.127, 7.897], [5.43, 0.45, 8.967], [0.363, 0.681, 13.444], [6.684, 2.577, 11.693], [5.109, 4.699, 12.206], [6.797, 8.0, 7.287], [0.267, 3.695, 9.131], [1.538, 8.068, 5.698], [9.853, 0.628, 7.967], [2.889, 5.972, 6.027], [6.051, 10.086, 5.845], [0.918, 5.977, 10.896], [0.504, 2.159, 9.576], [4.785, 4.361, 5.123], [4.318, 1.424, 11.937], [1.246, 4.717, 9.917], [3.361, 0.67, 10.83], [0.163, 0.586, 9.357], [9.567, 6.902, 5.478], [9.258, 4.259, 9.391], [5.948, 1.181, 11.807], [2.914, 8.873, 12.392], [9.976, 4.324, 5.447], [4.895, 9.647, 8.167], [7.15, 6.618, 8.08], [6.222, 2.207, 5.286], [4.505, 10.683, 15.938], [1.3, 7.379, 10.185], [7.487, 4.775, 5.013], [0.604, 3.731, 7.571], [3.409, 4.463, 6.005], [5.507, 8.925, 6.849], [6.265, 3.812, 5.572], [6.096, 4.029, 11.181], [3.175, 5.285, 14.432], [0.049, 7.833, 7.868], [8.535, 10.479, 14.055], [2.859, 7.511, 6.467], [8.284, 5.188, 13.706], [9.984, 9.557, 5.867], [10.046, 0.126, 10.827], [9.77, 0.587, 6.36], [9.289, 4.062, 22.974], [2.296, 9.313, 22.981], [7.54, 10.726, 23.459], [4.04, 1.667, 24.988], [7.381, 2.88, 20.872], [0.218, 7.342, 16.147], [1.987, 3.657, 20.97], [5.791, 2.814, 24.562], [0.551, 10.062, 21.344], [4.283, 8.463, 19.132], [4.045, 9.358, 24.939], [9.18, 9.512, 20.717], [6.042, 0.574, 13.362], [2.293, 6.591, 23.171], [7.542, 6.917, 24.983], [9.731, 10.543, 18.929], [7.541, 5.476, 23.458], [2.292, 4.063, 22.977], [5.743, 6.398, 20.149], [5.794, 4.06, 22.975], [4.041, 10.726, 23.462], [6.866, 5.078, 18.176], [9.291, 9.311, 22.977], [5.883, 4.428, 20.879], [0.543, 6.917, 24.986], [5.79, 1.339, 23.174], [7.542, 1.668, 24.984], [1.042, 6.499, 17.642], [7.804, 6.64, 19.604], [7.433, 1.883, 18.306], [9.29, 2.814, 24.559], [4.043, 4.109, 24.933], [1.843, 7.552, 20.189], [2.294, 8.062, 24.563], [2.292, 1.341, 23.173], [0.541, 1.669, 24.986], [4.043, 6.915, 24.984], [6.485, 9.847, 19.302], [7.605, 10.74, 21.308], [3.962, 5.004, 21.329], [0.542, 10.728, 23.462], [4.042, 5.476, 23.457], [9.216, 3.822, 20.928], [4.741, 0.89, 18.52], [5.221, 9.635, 17.742], [3.615, 6.52, 19.887], [3.938, 7.803, 21.484], [0.872, 9.171, 16.759], [1.614, 1.713, 17.529], [5.792, 8.063, 24.559], [2.292, 2.814, 24.561], [0.541, 9.359, 24.937], [5.612, 8.74, 20.944], [4.271, 10.401, 21.266], [6.869, 7.55, 17.939], [9.291, 1.338, 23.171], [2.47, 9.363, 20.812], [5.79, 9.311, 22.974], [0.494, 6.237, 19.471], [0.397, 5.237, 21.381], [5.792, 6.588, 23.169], [7.662, 5.365, 21.336], [7.539, 9.36, 24.934], [5.45, 3.234, 19.323], [7.542, 4.11, 24.935], [9.247, 5.118, 19.339], [0.539, 4.11, 24.932], [0.541, 5.478, 23.459], [9.292, 8.063, 24.562], [9.292, 6.59, 23.171], [7.563, 8.108, 20.986], [6.328, 1.293, 19.911], [4.695, 7.987, 16.449], [4.315, 0.737, 14.26], [2.178, 4.968, 19.468], [3.548, 2.255, 14.429], [9.241, 2.519, 14.261], [6.758, 3.368, 17.477], [9.558, 5.585, 16.118], [1.158, 6.988, 14.531], [10.068, 0.777, 16.108], [9.567, 7.759, 19.615], [9.821, 6.049, 11.196], [3.106, 2.35, 20.208], [5.21, 3.038, 16.704], [3.149, 10.0, 13.625], [6.488, 8.176, 14.046], [1.715, 5.753, 12.248], [6.865, 9.869, 16.411], [1.879, 10.112, 19.008], [4.212, 5.73, 18.008], [0.646, 10.686, 17.766], [0.546, 4.493, 14.185], [3.512, 2.556, 18.208], [4.881, 6.12, 13.636], [10.762, 2.695, 20.699], [5.54, 6.543, 17.088], [7.614, 9.167, 14.962], [7.916, 3.553, 16.126], [5.951, 5.683, 15.596], [9.287, 4.353, 14.806]]}, "run_times": ["melt and quench of 2 cells with the learned potential PET-MAD, 64 runs (173 atoms): 2,274 to 6,916 s each on 4 vCPUs (AMD EPYC, Intel Xeon).", "r²SCAN relaxation in VASP, 128 runs (173 atoms): 1,358 to 14,206 s each on 16 vCPUs (AMD EPYC, Intel Xeon).", "HSE06 single point in VASP, 4 runs (173 atoms): 2,264 to 3,886 s each on 16 vCPUs (AMD EPYC, Intel Xeon)."]}